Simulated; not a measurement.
{"formula": "TlInGe2Cl8", "space_group": "P-1", "property": "relaxed structure and formation energy", "method": {"name": "r²SCAN+rVV10", "program": "our DFT code", "known_error": "On layered crystals in our tests, it missed measured formation enthalpies by 0.08 eV per atom and volumes by 1.9% on average. Its competing phases and elements may have used any of our builds. Put on one zero, their energies agreed within 0.13 meV per atom in nine of ten, but about one magnetic run in fifty ended in another state."}, "notes": ["The values with spin–orbit coupling rest on a further run, with no atom moved. All the others leave it out. In our tests on six compounds, our DFT code and VASP differed by 0.01 eV per atom on average in the coupling's effect on the formation energy.", "The hull is built from a list of measured and predicted phases of these elements, in the same method. Most of those were relaxed by a learned potential and then loosely by DFT, which in a few left the potential's cell as it was.", "Without spin–orbit coupling, which lowers free atoms of Tl, Pb, Bi and Po, the cohesive energy is too high.", "A label such as Cl1 counts that element's sites, in the structure's order.", "The formation energy is relative to hcp Tl, fcc In, diamond Ge and Cl₂ molecules.", "Our list of phases has no other structure of this formula, so none was compared.", "Without spin–orbit coupling, the gap in r²SCAN+rVV10 of a halide of Tl or Pb is typically about 10% too narrow."], "caution": "Some of these results are doubtful; see the notes after them.", "structure": {"cell": {"a": 6.108, "b": 6.627, "c": 8.761, "alpha": 75.77, "beta": 78.08, "gamma": 100.36}, "sites": [["Tl", "1a", 0, 0, 0], ["In", "1b", 0, 0, 0.5], ["Ge", "2i", 0.658, 0.4524, 0.2089], ["Cl", "2i", 0.1321, 0.7923, 0.3302], ["Cl", "2i", 0.014, 0.7022, 0.7599], ["Cl", "2i", 0.4157, 0.2379, 0.4647], ["Cl", "2i", 0.5575, 0.2355, 0.0586]], "relaxed_in": "r²SCAN+rVV10", "before_relaxation": {"source": "a calculated one from the Alexandria database", "space_group": "P-1", "cell": {"a": 6.546, "b": 6.779, "c": 8.994, "alpha": 82.98, "beta": 87.69, "gamma": 87.48}, "sites": [["Tl", "1a", 0, 0, 0], ["In", "1b", 0, 0, 0.5], ["Ge", "2i", 0.4876, 0.4243, 0.2603], ["Cl", "2i", 0.1422, 0.7895, 0.318], ["Cl", "2i", 0.1743, 0.7666, 0.723], ["Cl", "2i", 0.3255, 0.2296, 0.4718], ["Cl", "2i", 0.3789, 0.2624, 0.0686]]}}, "values": {"formation_energy_eV_per_atom": -1.122, "energy_above_hull_meV_per_atom": 64, "cohesive_energy_eV_per_atom": 3.09, "band_gap_eV": 3.26, "gap_is_direct": false, "least_direct_gap_eV": 3.35, "density_g_per_cm3": 3.81, "volume_Å3_per_atom": 27.19, "magnetic_order": "none", "formation_energy_with_spin_orbit_eV_per_atom": -1.105, "band_gap_with_spin_orbit_eV": 3.24, "least_direct_gap_with_spin_orbit_eV": 3.35, "dimensions_of_bonding": 2, "is_polar": false, "nearest_neighbours_Å": {"Ge–Cl": 2.26, "In–Cl": 2.38, "Tl–Cl": 3.21}, "neighbours": {"Tl": "8 Cl at 3.21 to 3.67 Å and 2 Ge at 3.65 Å", "In": "6 Cl (2 at 2.38 and 4 at 2.65 Å)", "Ge": "3 Cl (1 at 2.26, 1 at 2.35 and 1 at 2.44 Å) [GeCl₃ trigonal pyramid]", "Cl1": "1 In at 2.38 Å and 1 Tl at 3.21 Å (In–Cl–Tl 102°)", "Cl2": "1 Ge at 2.44 Å, 1 In at 2.65 Å (Ge–Cl–In 126°) and 1 Tl at 3.22 Å", "Cl3": "1 Ge at 2.35 Å and 1 In at 2.65 Å (Ge–Cl–In 123°)", "Cl4": "1 Ge at 2.26 Å and 2 Tl at 3.37 and 3.67 Å"}, "lowest_mixture_of_other_formulas": [{"formula": "TlGeCl3", "space_group": "P2_1/m", "share_of_atoms": 0.417, "formation_energy_eV_per_atom": -1.101, "structure_is_from": "Alexandria"}, {"formula": "InCl3", "space_group": "C2/m", "share_of_atoms": 0.333, "formation_energy_eV_per_atom": -1.461, "structure_is_by_analogy": true}, {"formula": "GeCl4", "space_group": "P2_1/c", "share_of_atoms": 0.208, "formation_energy_eV_per_atom": -1.155, "structure_is_from": "the Materials Project"}, {"formula": "Ge", "share_of_atoms": 0.042}], "energy_above_that_mixture_meV_per_atom": 64}, "notes_on_the_results": {"notes": ["DFT reaches this structure both by itself and after a learned potential has taken the relaxation's first steps. No distortion of lower symmetry was looked for, except any that an order of spins or orbitals brings, so the crystal may be unstable against one.", "The crystal's relaxation moved far from the starting structure.", "Through its 8 Cl, Tl shares edges with 2 Tl, 2 In and 2 Ge, and corners with 2 Ge. Through its 6 Cl, In shares edges with 2 Tl, and corners with 4 Ge. Through its 3 Cl, Ge shares an edge with 1 Tl, and corners with 1 Tl and 2 In.", "The strongest bonds, judged by their lengths, form layers, and the shortest contact between those is Ge–Cl at 3.37 Å.", "No moments survive from a start with parallel spins.", "The band gap is indirect, from the zone-boundary point k = (0, 0, 0.5) to a point near k = (0.47, −0.04, 0.07). The least direct gap lies at the zone-boundary point k = (0.5, 0, 0). Here k is in the reciprocal axes of the conventional cell."]}, "run_times": {"relaxation_and_ground_state": ["The learned potential PET-MAD, first guess at the structure, which DFT may not use (12 atoms): 15 s on 4 vCPUs (Intel Xeon).", "Our DFT code, r²SCAN+rVV10 single point, 2 runs (12 atoms, spin-polarised): 11 s (32 k-points) and 11 s (24 k-points) on 16 vCPUs (Intel Xeon).", "Our DFT code, r²SCAN+rVV10 single point (12 atoms, 24 k-points): 13 s on 4 vCPUs (Intel Xeon).", "Our DFT code, r²SCAN+rVV10 relaxation, 5 runs (12 atoms): from 7 s (30 k-points, 2 steps) to 28 s (32 k-points, 16 steps) on 16 vCPUs (Intel Xeon), summing to 86 s.", "Our DFT code, r²SCAN+rVV10 single point with band energies, 2 runs (12 atoms, 30 k-points): 9 s (bands at 150 k-points) and 10 s (bands at 59 k-points) on 16 vCPUs (Intel Xeon).", "Our DFT code, r²SCAN+rVV10 single point with band energies (12 atoms, 30 k-points, bands at 15 k-points): 15 s on 4 vCPUs (Intel Xeon).", "Our DFT code, r²SCAN+rVV10+SOC single point with band energies (12 atoms, 24 k-points, bands at 15 k-points): 14 s on 16 vCPUs (Intel Xeon).", "Together these used 40 vCPU-minutes."]}}